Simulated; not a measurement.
{"material": "Ni4Au2Si7", "space_group": "C2/m (12)", "method": "Plane-wave PAW DFT in our DFT code, on a perfect, fully ordered crystal, which may really be disordered, or stable only at another pressure or temperature. The main method, r²SCAN, relaxed it at 0 K within its space group, and searched its primitive cell for a lower electronic or magnetic state. Its Fermi surface is in r²SCAN, PBEsol, LAK (the meta-GGA of Lebeda, Aschebrock and Kümmel), HSE06 and r²SCAN with spin–orbit coupling, all from that structure and any moments, with no further search. Spin–orbit coupling is left out unless it's named. The interpolated bands were cut into sheets at a row of energies, for a thermal mean at 295 K, and Chambers's formula was summed over the electrons' semiclassical orbits on them, without magnetic breakdown. Except in any section on phonons, the scattering isn't calculated. Every state is assumed to have either the same mean free path λ or the same relaxation time, whose size then cancels from the weak-field Hall coefficient.", "definitions": "The Hall tensor R is that of E = (R B) × J, and is negative for electrons. Its mean is a third of its trace. The Hall density is 1/|eR|, from that mean, and counts the carriers only for a single round pocket. ρλ is the resistivity times an equal path, and its mean is that of the mean conductivity. The Hall mobility is the size of the mean R over the mean resistivity, so in an anisotropic metal it mixes directions. It's left out where the anisotropy is extreme, or puts it above the mobility for every choice of axes. The ballistic conductance is per area of the named plane. x lies along a, y in the plane of a and b, and z at right angles to both.", "tests": "Our tests, as shares of a Hall tensor's largest component (or of 0.5e-10 m³/C, if that is more), for assumed scattering: in the main method, finer meshes and sheets moved about 4,000 metals' tensors at 0 K by a median 0.3%, about one in 100 by over 10%, and the worst by 56%. Our own sum over the triangles stands in for the orbits where the usual sheets failed, where ρλ differs over tenfold between directions, or where the tensors at 0 and 295 K lie very far apart. In PBEsol, VASP with BoltzTraP2 repeated 131 cells of up to 8 atoms within a median 2.5% for equal paths and 5% for equal times, though a tenth were over about 20% off, and the worst 73%. The finer settings moved the mean transverse magnetoresistance at 100 T nm by a median 0.3% of itself and up to 20%, where it's over 0.001%. HSE06's k-mesh is twice as coarse as the others', and neither it nor the phonons' meshes were tested.", "lab_check": "Our Hall coefficients missed their lab check, which was fixed beforehand for equal paths. In 15 nonmagnetic compounds at room temperature, two of them silicides and none an aluminide, the main method's differed from the measured ones by a median 59%, with one sign wrong, and 5 of 14 elements' signs were wrong too. For equal times the compounds' differed by 57%, with no sign wrong. With the phonons' own scattering they differed by 39%, with no sign wrong, in the 14 that gave a value. Most of the measurements are of films or were read off figures, and three doubtful ones were left out. Other studies of three of our worst misses, which we looked for only afterwards, differ from those used by up to tenfold and lie nearer to ours, so these figures may overstate our errors up to twofold.", "doubts": ["Some of these results are doubtful; see the notes after them."], "with_the_phonons'_scattering": "Its phonons weren't calculated, so its stability is unchecked too.", "Hall_coefficient_at_295_K_for_assumed_scattering_1e-10_m3_C": {"r²SCAN": {"equal_mean_free_paths": {"xx": 6.8, "xz": 0.786, "yy": 9.49, "zx": 0.878, "zz": 7.32, "mean": 7.87}, "equal_relaxation_times": {"xx": 6.64, "xz": 0.912, "yy": 12.3, "zx": 0.345, "zz": 4.33, "mean": 7.76}}, "PBEsol": {"equal_mean_free_paths": {"xx": 6.86, "xz": 0.939, "yy": 7.88, "zx": 0.898, "zz": 6.92, "mean": 7.22}, "equal_relaxation_times": {"xx": 6.68, "xz": 1.04, "yy": 10.5, "zx": 0.462, "zz": 4.3, "mean": 7.17}}, "LAK": {"equal_mean_free_paths": {"xx": 6.77, "xz": 0.731, "yy": 11.6, "zx": 0.927, "zz": 7.64, "mean": 8.66}, "equal_relaxation_times": {"xx": 6.73, "xz": 0.936, "yy": 13.6, "zx": 0.293, "zz": 4.18, "mean": 8.17}}, "HSE06": {"equal_mean_free_paths": {"xx": 6.82, "xz": 0.994, "yy": 11.0, "zx": 1.06, "zz": 7.21, "mean": 8.35}, "equal_relaxation_times": {"xx": 6.65, "xz": 1.15, "yy": 12.9, "zx": 0.602, "zz": 4.22, "mean": 7.91}}, "r²SCAN with spin–orbit coupling": {"equal_mean_free_paths": {"xx": 6.48, "xz": 0.664, "yy": 8.66, "zx": 0.794, "zz": 7.26, "mean": 7.47}, "equal_relaxation_times": {"xx": 6.71, "xz": 1.09, "yy": 12.8, "zx": 0.565, "zz": 4.55, "mean": 8.01}}}, "its_mean_for_equal_paths": {"sign": "All 5 methods with a value have it positive, though they share that assumption.", "range_across_methods_1e-10_m3_C": 1.44, "as_percent_of_their_mean_size": 18.0}, "from_that_mean": {"r²SCAN": {"sign": "as of holes", "Hall_density_1e22_per_cm3": 0.793, "Hall_density_per_atom": 0.109, "Hall_mobility_for_each_nm_of_path_cm2_V_s": 3.18}, "PBEsol": {"sign": "as of holes", "Hall_density_1e22_per_cm3": 0.865, "Hall_density_per_atom": 0.119, "Hall_mobility_for_each_nm_of_path_cm2_V_s": 2.97}, "LAK": {"sign": "as of holes", "Hall_density_1e22_per_cm3": 0.721, "Hall_density_per_atom": 0.0993, "Hall_mobility_for_each_nm_of_path_cm2_V_s": 3.44}, "HSE06": {"sign": "as of holes", "Hall_density_1e22_per_cm3": 0.747, "Hall_density_per_atom": 0.103, "Hall_mobility_for_each_nm_of_path_cm2_V_s": 3.38}, "r²SCAN with spin–orbit coupling": {"sign": "as of holes", "Hall_density_1e22_per_cm3": 0.836, "Hall_density_per_atom": 0.115, "Hall_mobility_for_each_nm_of_path_cm2_V_s": 3.0}}, "by_band_in_r²SCAN_for_equal_paths": {"about": "The bands near the Fermi level, upwards in energy, but for those with next to no part. Two that a screw axis sticks together on a face of the zone count as one.", "bands": [{"percent_of_the_conductivity": 3.2, "part_of_the_mean_Hall_coefficient_1e-10_m3_C": 2.57}, {"percent_of_the_conductivity": 34.7, "part_of_the_mean_Hall_coefficient_1e-10_m3_C": 4.57}, {"percent_of_the_conductivity": 33.8, "part_of_the_mean_Hall_coefficient_1e-10_m3_C": 0.788}, {"percent_of_the_conductivity": 28.3, "part_of_the_mean_Hall_coefficient_1e-10_m3_C": -0.053}]}, "magnetoresistance": {"about": "The rise of the resistivity in a field, in % and to no finer than 0.001, for equal paths. It depends only on the field times the path. A mean is over fields and currents along x, y and z. These values have no lab check.", "transverse_mean": {"r²SCAN": {"100 T nm": 1.6, "1000 T nm": 40.0}, "PBEsol": {"100 T nm": 1.7, "1000 T nm": 42.0}, "LAK": {"100 T nm": 1.6, "1000 T nm": 39.0}, "HSE06": {"100 T nm": 1.7, "1000 T nm": 41.0}, "r²SCAN with spin–orbit coupling": {"100 T nm": 1.5, "1000 T nm": 40.0}}, "longitudinal_mean": {"r²SCAN": {"100 T nm": 0.85, "1000 T nm": 18.0}, "PBEsol": {"100 T nm": 0.96, "1000 T nm": 20.0}, "LAK": {"100 T nm": 0.8, "1000 T nm": 17.0}, "HSE06": {"100 T nm": 0.9, "1000 T nm": 19.0}, "r²SCAN with spin–orbit coupling": {"100 T nm": 0.76, "1000 T nm": 18.0}}, "in_r²SCAN_at_100_T_nm": {"field along x": {"current along x": 1.1, "current along y": 0.33, "current along z": 3.2}, "field along y": {"current along x": 1.2, "current along y": 0.11, "current along z": 1.8}, "field along z": {"current along x": 2.7, "current along y": 0.54, "current along z": 1.4}}}, "Fermi_surface": {"r²SCAN": {"rho_lambda_1e-16_ohm_m2": {"xx": 48.2, "xz": 9.67, "yy": 12.7, "zx": 9.67, "zz": 48.9, "mean": 24.7}, "mean_speed_1e5_m_s": 8.41, "ballistic_conductance_1e15_S_m2": {"(001)": 0.208, "(100)": 0.17, "(010)": 0.448, "(110)": 0.441, "(101)": 0.187, "(011)": 0.417, "(111)": 0.394}}, "PBEsol": {"rho_lambda_1e-16_ohm_m2": {"xx": 45.7, "xz": 9.03, "yy": 12.6, "zx": 9.03, "zz": 48.5, "mean": 24.3}, "mean_speed_1e5_m_s": 7.96, "ballistic_conductance_1e15_S_m2": {"(001)": 0.209, "(100)": 0.179, "(010)": 0.456, "(110)": 0.448, "(101)": 0.19, "(011)": 0.423, "(111)": 0.4}}, "LAK": {"rho_lambda_1e-16_ohm_m2": {"xx": 50.4, "xz": 10.4, "yy": 12.9, "zx": 10.4, "zz": 49.5, "mean": 25.1}, "mean_speed_1e5_m_s": 8.42, "ballistic_conductance_1e15_S_m2": {"(001)": 0.206, "(100)": 0.164, "(010)": 0.441, "(110)": 0.434, "(101)": 0.184, "(011)": 0.41, "(111)": 0.388}}, "HSE06": {"rho_lambda_1e-16_ohm_m2": {"xx": 48.6, "xz": 9.16, "yy": 12.7, "zx": 9.16, "zz": 49.2, "mean": 24.7}, "mean_speed_1e5_m_s": 9.91, "ballistic_conductance_1e15_S_m2": {"(001)": 0.207, "(100)": 0.172, "(010)": 0.451, "(110)": 0.444, "(101)": 0.187, "(011)": 0.419, "(111)": 0.396}}, "r²SCAN with spin–orbit coupling": {"rho_lambda_1e-16_ohm_m2": {"xx": 48.9, "xz": 9.49, "yy": 12.7, "zx": 9.49, "zz": 50.4, "mean": 24.9}, "mean_speed_1e5_m_s": 8.3, "ballistic_conductance_1e15_S_m2": {"(001)": 0.203, "(100)": 0.168, "(010)": 0.448, "(110)": 0.441, "(101)": 0.184, "(011)": 0.415, "(111)": 0.393}}}, "at_0_K": {"Hall_coefficient_1e-10_m3_C": {"r²SCAN": {"equal_mean_free_paths": {"xx": 6.81, "xz": 0.789, "yy": 9.03, "zx": 0.879, "zz": 7.3, "mean": 7.71}, "equal_relaxation_times": {"xx": 6.57, "xz": 0.892, "yy": 12.1, "zx": 0.337, "zz": 4.31, "mean": 7.67}}}, "largest_change_of_a_component_with_finer_meshes_and_sheets_in_r²SCAN": {"equal_mean_free_paths": {"1e-10_m3_C": 0.067, "percent_of_the_largest_component": 0.7}, "equal_relaxation_times": {"1e-10_m3_C": 0.04, "percent_of_the_largest_component": 0.3}}}, "copper_calculated_likewise": {"Hall_coefficient_at_295_K_1e-10_m3_C": {"with_the_phonons'_scattering": {"r²SCAN": -0.399, "PBEsol": -0.389, "RPBE": -0.477}, "equal_mean_free_paths": {"r²SCAN": -0.357, "PBEsol": -0.358, "LAK": -0.35, "HSE06": -0.375}, "equal_relaxation_times": {"r²SCAN": -0.452, "PBEsol": -0.453, "LAK": -0.444, "HSE06": -0.472}}, "transverse_magnetoresistance_at_100_T_nm_percent": {"r²SCAN": 0.027, "PBEsol": 0.027, "LAK": 0.027, "HSE06": 0.028}}, "structure_in_r²SCAN": {"conventional_cell": {"lengths_A": [12.7681, 3.7569, 7.9449], "angles_deg": [90.0, 110.03, 90.0]}, "primitive_vectors_A": [[6.3841, -1.8784, 0.0], [6.3841, 1.8784, 0.0], [-2.7217, 0.0, 7.4641]], "fractional_sites": [["Ni", 0.1553, 0.1553, 0.5881], ["Ni", 0.8447, 0.8447, 0.4119], ["Ni", 0.4942, 0.4942, 0.8318], ["Ni", 0.5058, 0.5058, 0.1682], ["Au", 0.3066, 0.3066, 0.9068], ["Au", 0.6934, 0.6934, 0.0932], ["Si", 0.0, 0.0, 0.0], ["Si", 0.0051, 0.0051, 0.3351], ["Si", 0.9949, 0.9949, 0.6649], ["Si", 0.3344, 0.3344, 0.5753], ["Si", 0.6656, 0.6656, 0.4247], ["Si", 0.3467, 0.3467, 0.2419], ["Si", 0.6533, 0.6533, 0.7581]]}, "notes_on_the_results": {"doubts": ["In HSE06 the program warned of a possible lower state, with a gap or unpaired spins, though true metals can get that warning too. None was searched for.", "In r²SCAN its ρλ differs 4.6-fold between directions, so a polycrystal's Hall coefficient can lie far from this mean."]}, "run_times": ["r²SCAN relaxation of the crystal, with a search for lower electronic states, in our DFT code (13 atoms): 324 s on 32 vCPUs (AMD EPYC).", "r²SCAN Fermi sheets at 295 K, with their orbits in a magnetic field, in our DFT code (13 atoms): 428 s on 16 vCPUs (Intel Xeon).", "r²SCAN Fermi sheets at 0 K, with their orbits in a magnetic field, in our DFT code, 2 runs (13 atoms): 122 to 250 s each on 16 vCPUs (AMD EPYC 9755, Intel Xeon).", "PBEsol Fermi sheets at 295 K, with their orbits in a magnetic field, in our DFT code (13 atoms): 265 s on 16 vCPUs (Intel Xeon).", "LAK Fermi sheets at 295 K, with their orbits in a magnetic field, in our DFT code (13 atoms): 248 s on 16 vCPUs (Intel Xeon).", "HSE06 Fermi sheets at 295 K, with their orbits in a magnetic field, in our DFT code (13 atoms): 726 s on 16 vCPUs (Intel Xeon).", "r²SCAN with spin–orbit coupling Fermi sheets at 295 K, with their orbits in a magnetic field, in our DFT code (13 atoms): 1,409 s on 16 vCPUs (Intel Xeon)."]}